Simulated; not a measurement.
{"formula": "Ca2PbAlF9", "space_group": "P-1", "property": "band gap", "method": {"name": "HSE06, without phonons or spin–orbit coupling, but for the values that name the coupling", "program": "dft", "known_error": "In our tests on ten halides of Tl or Pb, HSE06 without spin–orbit coupling missed the measured gap by 0.3 eV on average, either way."}, "notes": ["The change that spin–orbit coupling makes to the gap is from HSE06 made self-consistent with it.", "In our tests on five halides of Tl or Pb, HSE06's gap with the coupling was 0.4 to 1.0 eV narrower than the measured one.", "Coordinates of k are in the reciprocal axes of the conventional cell."], "values": {"band_gap_eV": 7.43, "gap_type": "direct", "valence_top_at": "zone-boundary point k = (0, 0.5, −0.5)", "conduction_bottom_at": "zone-boundary point k = (0, 0.5, −0.5)", "least_direct_gap_eV": 7.43, "band_gap_with_spin_orbit_eV": 6.74, "least_direct_gap_with_spin_orbit_eV": 6.74}, "structure": {"cell": {"a": 5.318, "b": 5.321, "c": 12.128, "alpha": 91.74, "beta": 100.88, "gamma": 91.45}, "sites": [["Ca", "2i", 0.0417, 0.2587, 0.1144], ["Ca", "2i", 0.4493, 0.2344, 0.8861], ["Pb", "2i", 0.2771, 0.7761, 0.6043], ["Al", "2i", 0.2042, 0.7074, 0.3188], ["F", "2i", 0.0415, 0.9089, 0.4018], ["F", "2i", 0.0855, 0.3915, 0.7783], ["F", "2i", 0.1538, 0.4496, 0.4053], ["F", "2i", 0.2506, 0.0108, 0.0054], ["F", "2i", 0.2516, 0.507, 0.001], ["F", "2i", 0.2547, 0.8874, 0.7897], ["F", "2i", 0.2591, 0.9518, 0.2251], ["F", "2i", 0.3732, 0.4977, 0.2351], ["F", "2i", 0.4954, 0.2029, 0.592]], "relaxed_in": "r²SCAN+rVV10", "starting_structure": "a measured one from the Crystallography Open Database"}, "ground_state": {"method": "r²SCAN+rVV10", "program": "dft", "energy_above_hull_meV_per_atom": 0, "band_gap_eV": 6.43, "band_gap_with_spin_orbit_eV": 5.73, "magnetic_order": "none"}, "run_times": {"this_property": ["HSE06 single point with band energies, 2 runs (26 atoms): 27 s (16 k-points, bands at 2 k-points) and 38 s (18 k-points, bands at 9 k-points) on 16 vCPUs (AMD EPYC).", "HSE06+SOC single point with band energies (26 atoms, 16 k-points, bands at 2 k-points): 2.5 min on 32 vCPUs (AMD EPYC).", "Together these used 98 vCPU-minutes."]}}